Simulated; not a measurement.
{"formula": "LiTlHfCl6", "space_group": "P-31c", "property": "electric field gradients and quadrupole couplings", "method": {"name": "r²SCAN+rVV10", "program": "dft", "known_error": "In our tests on 74 crystals, 83 quadrupole couplings of various elements lay typically 10% from the measured ones, and within 25% four times in five, though small ones can be far off."}, "notes": ["The gradients are for atoms at rest. Vzz is the tensor's principal value of largest size. A coupling is the size of eQVzz/h, for the isotope's tabulated quadrupole moment Q (Stone, IAEA, INDC(NDS)-0833, 2021).", "Spin–orbit coupling is left out, which can move the gradients at and beside Tl and Hf. In our tests it moved some heavy elements' by next to nothing, and Bi's in Bi₂Se₃ by over half.", "We haven't compared a gradient at Tl with measurement, so the known error doesn't cover it.", "The remaining notes are on the crystal's structure and ground state.", "The gap of a halide in r²SCAN+rVV10 is typically 25 to 35% too narrow, by our tests.", "With spin–orbit coupling a gap in r²SCAN+rVV10 is usually too narrow, so it needn't be nearer the real one than the gap without."], "values": {"sites": {"Li": {"Vzz_1e21_V_per_m2": -0.005, "asymmetry": 0.0, "isotope": "7Li", "quadrupole_coupling_size_MHz": 0.0052, "highest_NQR_line_MHz": 0.0026}, "Tl": {"Vzz_1e21_V_per_m2": -4.23, "asymmetry": 0.0}, "Hf": {"Vzz_1e21_V_per_m2": -1.45, "asymmetry": 0.0, "isotope": "177Hf", "quadrupole_coupling_size_MHz": 118, "highest_NQR_line_MHz": 25.4}, "Cl": {"Vzz_1e21_V_per_m2": 6.27, "asymmetry": 0.33, "Vzz_axis": "towards a neighbouring Hf", "isotope": "35Cl", "quadrupole_coupling_size_MHz": 12.4, "highest_NQR_line_MHz": 6.3}}}, "structure": {"cell": {"a": 6.511, "c": 13.656}, "sites": [["Li", "2c", "1/3", "2/3", 0.25], ["Tl", "2b", 0, 0, 0], ["Hf", "2d", "2/3", "1/3", 0.25], ["Cl", "12i", 0.0101, 0.3784, 0.6458]], "relaxed_in": "r²SCAN+rVV10", "starting_structure": "a calculated one from the Alexandria database"}, "ground_state": {"method": "r²SCAN+rVV10", "program": "dft", "energy_above_hull_meV_per_atom": 35, "magnetic_order": "none"}, "notes_on_the_results": {"notes": ["By Löwdin's projections, Cl's p orbital along the axis of Vzz holds 1.74 electrons, and the two across it 1.86 each on average. These counts move charge from anions to cations, so they compare only between sites with like neighbours, and to about 0.03 electron. In our tests an imbalance of under 0.2 electron followed the gradient poorly."]}, "run_times": {"this_property": ["r²SCAN+rVV10 single point with electric field gradients (18 atoms, 108 k-points): 7 s on 16 vCPUs (AMD EPYC).", "r²SCAN+rVV10 single point (18 atoms, 108 k-points): 20 s on 16 vCPUs (Intel Xeon).", "Together these used 7.2 vCPU-minutes."]}}